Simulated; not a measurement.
{"fragment": "cyclo[CCCHCHCH]", "formula": "C5H3", "face": "C49-TiSi₂(021)", "about": "Part of a network of reactions for the thermal atomic layer deposition of TiSi2 on itself. The slab was cut from the crystal at rev-vdW-DF2's lattice (a = 3.537, b = 13.585, c = 3.572 Å), and is 8.6 Å thick, with its lowest 56% of atoms held and Si outermost. In rev-vdW-DF2 it had the lowest surface energy, by only 0.1%, of 34 endings of 9 low-index faces that aren't polar, each in its smallest cell, at chemical potentials midway between those of the film's equilibria with its two neighbouring solids. In rev-vdW-DF2's tests of this slab with Cl, CO and an adatom, a finer k-mesh than the energies' moved an energy of adsorption by up to 0.010 eV (0.7%), a wider cell (where the site was the same) by 0.01 eV (0.8%), and more held layers by 0.04 eV (3.3%), where the percentages are of those energies' mean size. By rev-vdW-DF2's static energies this ending would take up more Si even at the film's Si-poor limit, so a lone fragment here binds to a face that would probably be partly covered. The solid TiSi2 of a cycle's reactions is the usual form, against which this one's static energy is -0.015 eV an atom in rev-vdW-DF2. The film is taken to be this form of the crystal, though it may grow in another, or be amorphous.", "method": "Plane-wave PAW DFT. rev-vdW-DF2 made the structures and vibrations, from starts that learned potentials proposed, and r²SCAN+rVV10, optB88-vdW and RPBE are single points on those structures. optB88-vdW is close kin to rev-vdW-DF2, so their agreement shows little, and RPBE has no dispersion, so it binds large fragments too weakly. A star marks what is adsorbed. Each fragment is alone in its cell on a clean face, where a film that grows is crowded and rough. Energies are electronic, with no zero-point energy unless they say so. The slab is Ti30Si60, with its lowest 50 atoms held, in a cell of 1.36 nm² by 25 Å, with a dipole correction. Its k-mesh is 2×2 shifted for structures and 3×3 for energies, which are extrapolated from a Gaussian smearing of 0.2 eV. Each energy had a search for lower electronic states. rev-vdW-DF2's also tested for a magnet, and the other methods have spin only where it found one. Free molecules and solids were relaxed in rev-vdW-DF2 too, in cells and meshes of their own, and each method has one cutoff for them and the slab. Atoms count as bonded within 1.22 times the sum of their covalent radii plus 0.1 Å, and hollows of different stacking aren't told apart. Wavenumbers are with the slab held still, so by the reduced mass the stretch of a bond to one of its atoms is too low, by up to about half where that atom is much the lighter.", "search": "The learned potential PET-MAD relaxed 112 starts, which were made by docking it at random sites. It then tried 96 changes to the lowest. Another learned potential relaxed 144 more starts. DFT relaxed 5 of the proposed structures.", "known_errors": ["Against 9 binding energies of H, O and small molecules on Ru, Rh and Ir, derived from measurements, the mean absolute error was 0.33 eV (29% of the mean size) in rev-vdW-DF2, 0.49 (43%) in r²SCAN+rVV10, 0.33 (29%) in optB88-vdW and 0.29 (25%) in RPBE. In rev-vdW-DF2, all of them were too strong. RPBE's error is mostly that of NH₃ and two alkanes, which it binds too weakly or not at all. In rev-vdW-DF2, 7 differences between them of over 0.2 eV (0.61 on average) were 25% off, and 100% had the right sign. So rev-vdW-DF2 missed our pass mark (0.2 eV and 25%, with differences under 50% off and 85% right in sign). Trends between faces are barely tested. No measured case had a halogen, a precursor or a large ligand, or was on Mo or a compound.", "A random 75 early fragments were searched again, about three times as hard and from another seed. In rev-vdW-DF2 that found a state over 0.1 eV lower (3% of a mean formation energy) in 6 of them, by at most 0.8 eV. The larger ones among them had had about 50 to 65 starts on PET-MAD, where later ones have 112."], "first_starts_that_became_something_else_on_PET-MAD": {"[C]1[C]2[CH][CH][CH]12*": 1, "cyclo[CCCCHCH]* + H*": 1}, "formation_energy_eV": {"reaction": "5 CH4(g) → cyclo[CCCHCHCH]* + 8.5 H2(g)", "rev-vdW-DF2": 5.46, "r²SCAN+rVV10": 6.23, "optB88-vdW": 5.53, "RPBE": 7.15, "range": "1.69 eV, 28% of their mean size (0.77 eV without RPBE)", "signs": "agree"}, "in_rev-vdW-DF2": {"bonded": "C to 1 Si and 1 Ti (×2); C to 1 Ti (×2); C to 1 Si", "bonds_to_the_slab_Å": {"C1–Si(s)": [1.9], "C1–Ti(s)": [2.43], "C2–Si(s)": [1.9], "C2–Ti(s)": [2.43], "C3–Ti(s)": [2.48], "C5–Si(s)": [2.04], "C7–Ti(s)": [2.48]}, "own_bonds_Å": {"C1–C2": 1.51, "C2–C3": 1.4, "C3–H4": 1.09, "C3–C5": 1.49, "C5–H6": 1.1, "C1–C7": 1.4, "C5–C7": 1.49, "C7–H8": 1.09}, "bader_charge_e": -2.21, "bader_charges_e": {"C1": -0.79, "C2": -0.79, "C3": -0.17, "H4": 0.06, "C5": -0.46, "H6": 0.05, "C7": -0.17, "H8": 0.06}, "work_function_eV": {"clean": 4.95, "with_it": 4.49}, "d_band_centre_of_the_bonded_atoms_when_clean_eV": 1.01, "largest_move_of_a_slab_atom_Å": 0.4, "wavenumbers_cm-1": "192 252 304 311 314 375 569 590 699 713 774 841 906 932 972 995 1134 1197 1221 1371 1373 3001 3124 3126", "poses_and_their_eV_above_it_on_the_structures_mesh": [["C to 1 Si and 1 Ti (×2); C to 1 Ti (×2); C to 1 Si", 0.0], ["C to 1 Si and 1 Ti (×2)", 0.04], ["C to 1 Si and 1 Ti; C to 1 Si and 2 Ti; C to 1 Si", 0.24], ["C to 1 Si and 1 Ti (×2); C to 1 Si", 0.53]], "structure_Å": "C1 0.00 0.00 0.67; C2 1.14 -0.99 0.67; C3 2.22 -0.38 1.32; H4 3.09 -0.90 1.72; C5 1.90 1.03 1.65; H6 2.25 1.44 2.60; C7 0.45 1.16 1.32; H8 -0.19 1.94 1.72; Ti(s) 0.13 1.68 -1.08; Si(s) -1.54 -0.40 -0.37; Ti(s) 2.79 -0.62 -1.08; Si(s) 0.96 -2.57 -0.37; Si(s) 2.80 2.08 0.15"}, "run_times": ["a search for a fragment's poses with the learned potential PET-MAD (98 atoms): 932 s on 16 vCPUs (Intel Xeon).", "relaxations with a learned potential, and not DFT (98 atoms): 12 s on one shared H100.", "rev-vdW-DF2 relaxation of a slab, 6 runs (90 to 98 atoms): 52 to 213 s each on 16 vCPUs (AMD EPYC, Intel Xeon).", "rev-vdW-DF2 single point on a slab, with a search for lower electronic states, 4 runs (90 to 98 atoms): 31 to 513 s each on 16 vCPUs (AMD EPYC, Intel Xeon).", "r²SCAN+rVV10 single point on a slab, with a search for lower electronic states, 2 runs (90 to 98 atoms): 119 to 157 s each on 16 vCPUs (AMD EPYC).", "optB88-vdW single point on a slab, with a search for lower electronic states, 2 runs (90 to 98 atoms): 33 to 47 s each on 16 vCPUs (AMD EPYC).", "RPBE single point on a slab, with a search for lower electronic states, 2 runs (90 to 98 atoms): 44 to 53 s each on 16 vCPUs (AMD EPYC, Intel Xeon).", "rev-vdW-DF2 force constants of an adsorbate by finite differences in the DFT code, 2 runs (98 atoms): 501 to 956 s each on 16 vCPUs (AMD EPYC, Intel Xeon)."]}